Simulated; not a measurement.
{"formula": "Cu2ZnSnTeSe3", "space_group": "Cm", "property": "dielectric response", "method": {"name": "r²SCAN perturbation theory for the field, and r²SCAN+rVV10 finite displacements for the vibrations, at 0 K", "program": "dft", "known_error": "In our tests against measurements, in r²SCAN, electronic permittivities were typically 5% off (81 crystals)."}, "notes": ["HSE06, or a U, can also open a gap in a crystal that is really a metal, and an insulator's response then doesn't apply to it.", "The remaining notes are on the crystal's structure and ground state.", "The ground state's two gaps alone don't show whether spin–orbit coupling has inverted the bands.", "r²SCAN+rVV10 puts Cu's and Ag's filled d levels too high, so such a compound's gap is typically 0.6 to 1.1 eV too narrow, and can close."], "structure": {"cell": {"a": 8.192, "b": 8.128, "c": 7.076, "beta": 125.21}, "sites": [["Cu", "4b", 0, 0.2362, 0], ["Zn", "2a", 0.5027, 0, 0.5233], ["Sn", "2a", 0.0185, 0, 0.5169], ["Te", "2a", 0.6073, 0, 0.2358], ["Se", "2a", 0.1361, 0, 0.2477], ["Se", "4b", 0.1408, 0.258, 0.7822]], "relaxed_in": "r²SCAN+rVV10", "starting_structure": "a calculated one from the Open Quantum Materials Database"}, "values": {"static_permittivity": null, "electronic_permittivity": null, "ionic_permittivity": null, "refractive_index": null, "principal_refractive_indices": null, "birefringence": null, "reflectance_below_the_gap": null, "electronic_polarisability_Å3_per_formula_unit": null, "static_permittivity_tensor": null, "electronic_permittivity_tensor": null, "born_charges_e": null, "infrared_active_frequencies_cm-1": null, "permittivity_that_each_adds": null, "other_optical_frequencies_cm-1": null, "highest_polar_longitudinal_frequency_cm-1": null}, "ground_state": {"method": "r²SCAN+rVV10", "program": "dft", "energy_above_hull_meV_per_atom": 30, "magnetic_order": "none"}, "notes_on_the_results": {"notes": ["No permittivity is given. In r²SCAN+rVV10 the crystal has no gap, so it screens a steady field completely.", "The crystal has no gap in r²SCAN+rVV10, and a separate run found one of 0.53 eV in HSE06. Band gap in HSE06, with spin–orbit coupling: 0.44 eV, against 0.53 eV without it."]}}